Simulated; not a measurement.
{"material": "amorphous SiO₂/largely crystalline HfO₂ with an oxide layer of 75% Mo and 25% Ti", "family": "dipole layers between amorphous silica and largely crystalline hafnia", "design": {"dopant": "Mo", "codopant": "Ti", "share": 25}, "added_cations_1e14_per_cm2": {"Mo": 5.44, "Ti": 1.81}, "method": "Learned potentials made this structure. NEP89 quenched the two films, and PET-MAD relaxed them, and then, with every mass set to 25 u, melted the middle of the stack at 5000 K, held it at 3200 K for 4.5 ps, cooled it to 1400 K in 9 ps and then to 100 K, and relaxed it. r²SCAN at 500 eV (PAW, Γ point, dipole correction) then relaxed it for up to 12 steps, towards 0.12 eV/Å. Atoms tagged 0 stayed where the potentials put them, and those tagged 2 moved as one body. The undoped stacks' and crystalline oxides' values were calculated beforehand in the DFT code, with the same PAW files. A threshold shift is the vacuum step of a blank, which is the same stack with a layer of HfO₂, less this stack's.", "check_against_measurements": "This method missed its check: for six elements, differences between mean shifts were 0.32 V off, where 0.25 was allowed and predicting no change gives 0.44. That supports a large change's direction, and not its size. The other quantities are unchecked. No measured shift was compared for Mo. Measured with Ti alone, in other stacks: about +0.25 V for 1 nm of its oxide (Maeng et al., Applied Physics Letters 96, 082905, 2010).", "limits": "There is no silicon channel, gate metal or fixed charge, and the layer was put at the interface by hand. The potentials have no explicit long-range electrostatics. PET-MAD's energies favour large dipoles more than r²SCAN's do, so it probably exaggerates differences between layers. The slab's free faces can set its gap. The melt's height is fixed by an assumed volume for each oxide, which the added thickness mostly repeats.", "note": "This is one small glass. Its step scatters from glass to glass by 0.6 to 1.2 V, depending on the layer, so only the mean of many is a prediction. A state's shares are as the DFT code divides it among the atoms, and another division would give other shares.", "zero_of_the_shifts": "The blank only adds HfO₂ to HfO₂, which should shift nothing, yet its vacuum step lies 0.26 ± 0.05 V from that of the stack with no layer, for an unknown cause. So the zero of these shifts is unsure by about that much, and those from the blank were mostly more negative than the measured ones.", "threshold_shift_of_all_cells_V": {"mean": -0.298, "standard_error": 0.073, "cells": 119, "mean_from_the_stack_with_no_layer": -0.015}, "r2SCAN": {"vacuum_step_hafnia_less_silica_eV": -1.294, "slab_gap_eV": 2.003, "highest_filled_state_shares": {"O": 0.94, "Si": 0.0, "Hf": 0.04, "Mo": 0.01, "Ti": 0.01}, "lowest_empty_state_shares": {"O": 0.35, "Si": 0.0, "Hf": 0.04, "Mo": 0.61, "Ti": 0.0}, "threshold_shift_V": -0.206, "largest_force_left_eV_per_angstrom": 0.063, "dopants": {"Mo": {"effective_coordination_number": 4.08, "oxygen_bond_angstrom": 1.789, "share_of_its_oxygens_on_Si": 0.19, "share_of_its_oxygens_on_Hf": 0.54}, "Ti": {"effective_coordination_number": 4.28, "oxygen_bond_angstrom": 1.847, "share_of_its_oxygens_on_Si": 0.56, "share_of_its_oxygens_on_Hf": 0.44}}, "Si_O_Si_bridges": 40, "oxygens_on_one_Si": 17, "O_O_bonds": 0}, "structure_from_the_learned_potentials": {"cell_angstrom": [10.5, 10.5, 30.0], "elements": "O Si O O O O Si O O O Si O O O Si O O Si O Si O Si O O O Si O Si Si O Si Si O O O O Si O O O O O Si O O O O O Si Si Si Si O O O O O O O O Si O O Si Si Si O O Si O Si O O Hf O Hf Hf Hf Hf O Hf O Hf Hf O O Hf O Hf O Hf O Hf O O Hf O O O Hf O Hf O O O O O O O O O O Hf O O O O O O O O O O O Hf Hf Hf O Hf O O Hf O O O O Hf O Hf O Hf O O O O O O O Mo O O O O O O O O O O O Ti O Mo O Mo Mo O O O O Mo O Mo Ti", "tags": "010100001001101001000101011101000010001111011110110101011011111010010011112211221221121212112222111112212221122121222111122212211112121112222121111111111111111111111111111111", "positions_angstrom": [[2.121, 7.28, 5.207], [6.406, 8.549, 9.93], [10.264, 1.556, 7.942], [3.487, 1.889, 20.392], [2.691, 8.242, 7.697], [8.355, 8.876, 6.762], [4.831, 10.38, 6.091], [0.05, 10.174, 5.981], [4.172, 10.466, 12.56], [6.27, 8.581, 8.33], [0.687, 0.964, 6.718], [2.328, 9.068, 11.303], [1.504, 2.427, 9.797], [10.127, 7.461, 5.578], [1.314, 7.81, 11.356], [0.096, 8.623, 7.994], [5.405, 4.219, 6.357], [5.092, 5.844, 10.143], [1.073, 3.748, 7.547], [0.381, 2.865, 8.701], [3.674, 9.359, 5.512], [6.668, 3.75, 11.927], [3.021, 3.514, 5.684], [5.975, 9.989, 10.546], [0.8, 4.905, 5.223], [4.159, 0.562, 19.724], [7.725, 9.6, 15.881], [4.109, 0.461, 14.121], [0.868, 6.426, 5.791], [9.546, 4.972, 11.994], [1.425, 3.586, 5.972], [3.498, 0.993, 8.314], [4.831, 1.484, 5.617], [4.603, 10.494, 7.683], [1.842, 6.7, 12.425], [6.742, 6.724, 6.6], [9.913, 8.779, 6.532], [4.023, 2.496, 7.916], [3.464, 0.586, 9.91], [1.993, 3.71, 12.084], [6.538, 1.803, 9.028], [8.156, 6.953, 12.77], [6.857, 8.356, 6.844], [3.631, 5.499, 10.739], [2.632, 3.684, 15.836], [9.869, 3.832, 9.52], [6.041, 4.933, 11.064], [1.055, 6.288, 7.41], [4.0, 3.428, 14.896], [8.584, 5.468, 13.241], [1.317, 7.613, 8.3], [8.678, 8.2, 11.894], [0.813, 2.128, 5.569], [10.285, 8.244, 11.729], [2.126, 0.716, 7.461], [1.927, 1.026, 11.988], [10.272, 2.467, 11.759], [6.137, 9.443, 5.848], [6.279, 6.406, 15.063], [1.338, 7.214, 9.85], [3.038, 0.01, 11.384], [5.906, 2.315, 11.957], [3.977, 4.631, 13.781], [5.452, 5.758, 6.97], [9.432, 3.656, 11.066], [3.242, 7.932, 6.179], [4.287, 6.706, 6.364], [5.4, 7.402, 10.463], [4.372, 2.923, 6.372], [5.309, 5.519, 8.577], [1.346, 2.391, 11.419], [7.916, 8.238, 10.469], [4.438, 9.896, 20.982], [6.067, 8.408, 20.569], [2.502, 3.504, 22.772], [4.252, 4.918, 23.258], [4.136, 5.699, 19.265], [9.418, 3.237, 20.512], [4.252, 10.165, 23.271], [6.006, 6.03, 22.977], [7.902, 5.847, 19.513], [9.501, 3.5, 22.776], [0.752, 4.916, 23.258], [2.573, 8.517, 20.652], [7.327, 4.406, 13.251], [2.502, 0.778, 22.975], [9.487, 8.517, 20.732], [4.251, 8.792, 24.743], [0.608, 0.523, 19.388], [7.748, 3.543, 24.73], [5.838, 10.306, 16.99], [7.745, 9.85, 21.164], [9.503, 2.25, 24.36], [2.501, 8.752, 22.788], [4.248, 3.546, 24.728], [0.753, 10.164, 23.271], [0.853, 7.378, 20.797], [4.248, 7.362, 20.7], [9.447, 1.767, 19.057], [9.243, 5.171, 16.599], [5.38, 0.205, 15.05], [7.754, 4.916, 23.261], [0.752, 6.35, 24.788], [7.823, 2.084, 21.007], [4.253, 1.107, 24.788], [5.999, 3.506, 22.774], [6.0, 8.753, 22.788], [0.638, 4.775, 21.041], [6.024, 6.597, 19.182], [0.753, 1.106, 24.79], [0.755, 3.544, 24.728], [2.232, 4.625, 19.106], [2.502, 7.497, 24.367], [4.231, 4.576, 21.075], [7.758, 6.35, 24.791], [9.502, 0.773, 22.98], [6.004, 0.778, 22.977], [10.307, 3.446, 16.451], [8.421, 0.677, 10.605], [8.64, 1.297, 14.474], [9.589, 6.999, 19.352], [9.503, 6.028, 22.973], [9.5, 8.75, 22.786], [4.252, 6.351, 24.787], [6.034, 3.204, 20.586], [7.751, 10.164, 23.273], [6.002, 2.254, 24.358], [7.589, 4.111, 16.556], [2.318, 3.377, 20.71], [0.722, 2.141, 20.742], [0.659, 9.878, 21.144], [2.503, 2.254, 24.357], [2.572, 10.17, 19.52], [2.501, 6.03, 22.972], [0.499, 6.096, 17.53], [7.789, 4.689, 21.191], [7.752, 0.646, 19.519], [7.752, 1.105, 24.793], [9.504, 7.496, 24.367], [0.752, 8.791, 24.743], [6.004, 7.499, 24.369], [7.332, 3.777, 19.066], [7.748, 8.79, 24.744], [1.08, 1.257, 15.459], [8.194, 9.491, 12.825], [3.688, 2.024, 14.141], [7.894, 3.204, 10.985], [5.752, 1.292, 19.985], [6.044, 6.706, 16.699], [1.629, 1.969, 18.105], [7.857, 6.53, 17.378], [6.54, 9.47, 18.887], [4.606, 5.763, 17.174], [9.687, 4.635, 18.961], [6.966, 1.412, 17.583], [7.746, 7.344, 20.931], [4.997, 3.807, 18.799], [1.77, 7.779, 15.829], [2.91, 10.04, 14.829], [10.353, 9.449, 14.727], [6.332, 3.191, 17.438], [9.456, 9.809, 19.207], [6.808, 1.176, 10.565], [2.442, 7.049, 19.027], [1.332, 2.593, 16.491], [0.797, 6.034, 19.298], [5.354, 8.331, 16.752], [5.188, 3.232, 15.943], [4.355, 0.449, 18.077], [9.31, 5.55, 14.669], [1.442, 9.415, 15.753], [1.035, 9.882, 17.381], [8.653, 10.122, 14.506], [2.909, 5.202, 12.362]]}, "structure_after_r2SCAN": {"cell_angstrom": [10.5, 10.5, 30.0], "elements": "O Si O O O O Si O O O Si O O O Si O O Si O Si O Si O O O Si O Si Si O Si Si O O O O Si O O O O O Si O O O O O Si Si Si Si O O O O O O O O Si O O Si Si Si O O Si O Si O O Hf O Hf Hf Hf Hf O Hf O Hf Hf O O Hf O Hf O Hf O Hf O O Hf O O O Hf O Hf O O O O O O O O O O Hf O O O O O O O O O O O Hf Hf Hf O Hf O O Hf O O O O Hf O Hf O Hf O O O O O O O Mo O O O O O O O O O O O Ti O Mo O Mo Mo O O O O Mo O Mo Ti", "tags": "010100001001101001000101011101000010001111011110110101011011111010010011112211221221121212112222111112212221122121222111122212211112121112222121111111111111111111111111111111", "positions_angstrom": [[2.121, 7.28, 5.207], [6.383, 8.592, 9.918], [10.264, 1.556, 7.942], [3.418, 2.235, 20.096], [2.691, 8.242, 7.697], [8.355, 8.876, 6.762], [4.831, 10.38, 6.091], [0.05, 10.174, 5.981], [4.13, 10.557, 12.464], [6.27, 8.581, 8.33], [0.687, 0.964, 6.718], [2.266, 9.127, 11.276], [1.485, 2.479, 9.82], [10.127, 7.461, 5.578], [1.254, 7.872, 11.334], [0.096, 8.623, 7.994], [5.405, 4.219, 6.357], [5.043, 5.891, 10.122], [1.073, 3.748, 7.547], [0.381, 2.865, 8.701], [3.674, 9.359, 5.512], [6.632, 3.792, 11.897], [3.021, 3.514, 5.684], [5.955, 10.037, 10.518], [0.8, 4.905, 5.223], [4.042, 0.878, 19.422], [7.72, 9.745, 15.785], [4.137, 0.663, 13.971], [0.868, 6.426, 5.791], [9.503, 5.07, 11.854], [1.425, 3.586, 5.972], [3.498, 0.993, 8.314], [4.831, 1.484, 5.617], [4.603, 10.494, 7.683], [1.774, 6.784, 12.42], [6.742, 6.724, 6.6], [9.913, 8.779, 6.532], [4.023, 2.496, 7.916], [3.429, 0.63, 9.898], [1.928, 3.77, 12.099], [6.525, 1.822, 8.983], [8.057, 7.022, 12.628], [6.857, 8.356, 6.844], [3.529, 5.598, 10.61], [2.559, 3.916, 15.545], [9.829, 3.84, 9.447], [5.913, 4.95, 11.081], [1.055, 6.288, 7.41], [3.954, 3.624, 14.68], [8.556, 5.568, 13.107], [1.317, 7.613, 8.3], [8.632, 8.286, 11.825], [0.813, 2.128, 5.569], [10.239, 8.331, 11.7], [2.126, 0.716, 7.461], [1.834, 1.067, 11.975], [10.194, 2.55, 11.732], [6.137, 9.443, 5.848], [6.147, 6.663, 14.76], [1.298, 7.234, 9.851], [2.955, 0.072, 11.351], [5.915, 2.335, 11.941], [4.016, 4.824, 13.577], [5.452, 5.758, 6.97], [9.37, 3.721, 10.984], [3.242, 7.932, 6.179], [4.287, 6.706, 6.364], [5.396, 7.436, 10.464], [4.372, 2.923, 6.372], [5.309, 5.519, 8.577], [1.276, 2.455, 11.433], [7.918, 8.326, 10.384], [4.329, 10.206, 20.67], [5.932, 8.704, 20.293], [2.364, 3.816, 22.462], [4.114, 5.23, 22.948], [4.015, 6.002, 18.966], [9.28, 3.543, 20.214], [4.114, 10.477, 22.961], [5.868, 6.342, 22.668], [7.746, 6.157, 19.223], [9.362, 3.812, 22.466], [0.614, 5.228, 22.948], [2.46, 8.827, 20.349], [7.342, 4.464, 13.184], [2.363, 1.09, 22.665], [9.346, 8.818, 20.429], [4.112, 9.103, 24.433], [0.483, 0.832, 19.108], [7.61, 3.855, 24.421], [5.774, 10.546, 16.763], [7.616, 10.144, 20.866], [9.364, 2.561, 24.05], [2.363, 9.064, 22.478], [4.11, 3.858, 24.419], [0.615, 10.476, 22.961], [0.723, 7.691, 20.48], [4.121, 7.665, 20.434], [9.336, 2.075, 18.774], [9.175, 5.376, 16.414], [5.479, 0.459, 14.797], [7.616, 5.228, 22.951], [0.613, 6.662, 24.479], [7.692, 2.387, 20.723], [4.114, 1.419, 24.478], [5.861, 3.818, 22.464], [5.861, 9.065, 22.478], [0.503, 5.096, 20.719], [5.884, 6.933, 18.865], [0.614, 1.418, 24.48], [0.616, 3.856, 24.419], [2.112, 4.946, 18.801], [2.364, 7.809, 24.057], [4.093, 4.894, 20.773], [7.619, 6.662, 24.482], [9.364, 1.085, 22.67], [5.866, 1.09, 22.668], [10.238, 3.656, 16.164], [8.418, 0.744, 10.566], [8.601, 1.428, 14.338], [9.44, 7.291, 19.068], [9.365, 6.34, 22.664], [9.362, 9.061, 22.477], [4.114, 6.663, 24.477], [5.878, 3.49, 20.297], [7.612, 10.475, 22.963], [5.864, 2.566, 24.049], [7.568, 4.257, 16.249], [2.199, 3.693, 20.401], [0.613, 2.459, 20.442], [0.523, 10.178, 20.836], [2.365, 2.566, 24.047], [2.464, 10.524, 19.271], [2.362, 6.342, 22.663], [0.386, 6.444, 17.252], [7.65, 4.987, 20.882], [7.65, 0.947, 19.242], [7.614, 1.417, 24.483], [9.365, 7.808, 24.057], [0.614, 9.103, 24.433], [5.866, 7.811, 24.059], [7.233, 4.038, 18.787], [7.609, 9.102, 24.435], [1.039, 1.451, 15.2], [8.132, 9.564, 12.756], [3.685, 2.216, 13.924], [7.826, 3.291, 10.89], [5.644, 1.585, 19.671], [5.901, 6.974, 16.393], [1.554, 2.25, 17.84], [7.697, 6.705, 17.074], [6.445, 9.738, 18.606], [4.465, 6.035, 16.862], [9.551, 4.94, 18.646], [6.927, 1.64, 17.314], [7.605, 7.637, 20.646], [4.911, 4.134, 18.524], [1.843, 8.037, 15.701], [2.979, 10.307, 14.803], [10.348, 9.605, 14.572], [6.309, 3.425, 17.179], [9.332, 10.107, 18.902], [6.798, 1.22, 10.528], [2.33, 7.373, 18.736], [1.263, 2.819, 16.205], [0.68, 6.363, 19.013], [5.217, 8.604, 16.444], [5.117, 3.437, 15.738], [4.255, 0.725, 17.778], [9.336, 5.742, 14.49], [1.446, 9.656, 15.59], [0.968, 10.136, 17.193], [8.629, 10.256, 14.395], [2.835, 5.302, 12.244]]}, "run_times": ["melt and quench of 2 cells with the learned potential PET-MAD, 64 runs (174 atoms): 2,381 to 6,620 s each on 4 vCPUs (AMD EPYC, Intel Xeon).", "r²SCAN relaxation, 127 runs (174 atoms): 99 to 1,526 s each on 16 vCPUs (AMD EPYC, Intel Xeon).", "HSE06 single point, 4 runs (174 atoms): 614 to 946 s each on 16 vCPUs (AMD EPYC, Intel Xeon)."]}